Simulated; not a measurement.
{"material": "amorphous Hf₀.₉La₀.₁O₁.₆₇N₀.₁₉ on 3C-SiC", "family": "amorphous insulators on silicon, germanium and other cubic channels", "design": {"channel": "3C-SiC", "host": "Hf", "guest": "La", "share": 0.1, "nitrogen": 0.1}, "what": "one periodic stack of amorphous Hf₀.₉La₀.₁O₁.₆₇N₀.₁₉ and 3C-SiC(001), with two interfaces", "formula": "Hf25La3C60N7O64Si70", "method": "A stack is periodic, with two abrupt interfaces on 3C-SiC(001), and has no native oxide, interlayer, hydrogen or fixed charge. Both of the channel's faces end in Si. The insulator has just enough extra anions to take the electrons of the faces' cut bonds. The insulator was melted and quenched between the faces by the learned potential PET-MAD, with every mass set to 25 u, under restraints that keep the channel whole, its back bonds free of anions, the anions apart and the film unpolarised. Then r²SCAN relaxed it for up to about eight steps at one k-point, with the channel's inner planes held, and lined up the two sides by the potentials at their atoms. The insulator's edges are medians over 6 cells of the glass alone, which PET-MAD quenched and r²SCAN relaxed. They are from PBE0 with 1/ε∞ of exact exchange, in one snapshot of PET-MAD's zero-point and 300 K vibrations. The channel's edges are HSE06's at r²SCAN's lattice, with the valence edge raised as spin–orbit coupling raises r²SCAN's. The code is our DFT code, but for the channel's lattice and spin–orbit shift and the glass's ε∞, which are VASP's.", "check_against_measurements": {"summary": "This method failed its check, against internal photoemission from one group on 12 channels and photoemission from seven groups on silicon. Between channels, a change in the insulator's conduction edge over the channel's valence edge was 0.68 eV off (root mean square), where 0.5 was allowed and predicting no change gives 0.70. A change of insulator was 0.69 eV off for electrons, against 0.64, and 0.87 for holes, against 0.92. Without silica, both were about twice as far off as predicting no change. Against internal photoemission, the conduction edges of insulators other than silica lay 0.5 eV too low on silicon, on average, and 0.5 eV too high on germanium. Barriers for holes were 0.7 eV too high on average, and Al₂O₃'s and HfO₂'s on silicon 0.9 to 2.3 eV too high. Nine of the alloy channels weren't compared, SiGe among them. The channel's gap, which the barrier for electrons subtracts, is unchecked, as are the density, the permittivity and the bonds.", "properties": {}}, "caveats": ["The potential feels no long-range field, and it sets where the ions near the interface end up, and so the interface's dipole. Melting eight pairs again in r²SCAN moved their mean barriers by up to 0.7 eV, and the standard errors leave that out.", "A stack has a gap if r²SCAN gives it over 0.3 eV at its one k-point. The others are averaged in, and the mean is unsound if they are the majority.", "By our own rule, a cell is partly crystallised if its cations' strongest Bragg peak is over half a perfect crystal's. Glassy ones have 0.15 to 0.4 of it, and some lie between.", "The hybrid's gaps of these glasses can miss those of real films by about 2 eV either way. Silica's is 9.9 eV against a measured 8.9 (Afanas'ev and Stesmans, 2000)."], "this_stack": {"electron_barrier_ev": 2.103, "hole_barrier_ev": 0.777, "r2scan_gap_at_one_k_point_ev": 2.417}, "mean_of_all_stacks": {"electron_barrier_ev": 2.077, "hole_barrier_ev": 0.805, "percent_with_a_gap": 100.0}, "partly_crystallised": false, "strongest_bragg_peak_of_the_cations": 0.486, "mean_atom_of_the_channel_faces": {"bonds_to_insulator_anions": 2.0, "bonds_to_insulator_cations": 0.0, "bonds_along_the_face": 0.0, "share_with_under_four_bonds": 0.0}, "largest_force_left_ev_angstrom": 0.118, "quench_ps": 14.1, "structure_from_learned_potential": {"lattice_angstrom": [[8.708, 4.354, 0.0], [-4.354, 8.708, 0.0], [0.0, 0.0, 29.348]], "sites_fractional": [["Si", 0.9685, 0.9796, 0.4437], ["Si", 0.3171, 0.116, 0.4528], ["Si", 0.1732, 0.3977, 0.4516], ["Si", 0.5396, 0.5053, 0.4479], ["Si", 0.3967, 0.7986, 0.4444], ["Si", 0.6845, 0.8953, 0.4415], ["Si", 0.6102, 0.2058, 0.4413], ["Si", 0.8899, 0.2968, 0.4407], ["Si", 0.8226, 0.6053, 0.44], ["Si", 0.1048, 0.7036, 0.4424], ["C", 0.2494, 0.2541, 0.4134], ["C", 0.3445, 0.9565, 0.4123], ["C", 0.4552, 0.6458, 0.4108], ["C", 0.5555, 0.3558, 0.4074], ["C", 0.6456, 0.0504, 0.4066], ["C", 0.7504, 0.7501, 0.406], ["C", 0.854, 0.4502, 0.4043], ["C", 0.9462, 0.1419, 0.4087], ["C", 0.0445, 0.8463, 0.4053], ["C", 0.1528, 0.5473, 0.4098], ["Si", 0.1008, 0.1976, 0.3727], ["Si", 0.1973, 0.9033, 0.3717], ["Si", 0.303, 0.5963, 0.3724], ["Si", 0.399, 0.3036, 0.3725], ["Si", 0.4949, 0.0014, 0.371], ["Si", 0.5999, 0.6983, 0.3703], ["Si", 0.7023, 0.4023, 0.369], ["Si", 0.798, 0.098, 0.3697], ["Si", 0.8985, 0.7989, 0.3686], ["Si", 0.0048, 0.4996, 0.3698], ["C", 0.15, 0.05, 0.3338], ["C", 0.45, 0.15, 0.3338], ["C", 0.35, 0.45, 0.3338], ["C", 0.65, 0.55, 0.3338], ["C", 0.55, 0.85, 0.3338], ["C", 0.85, 0.95, 0.3338], ["C", 0.75, 0.25, 0.3338], ["C", 0.05, 0.35, 0.3338], ["C", 0.95, 0.65, 0.3338], ["C", 0.25, 0.75, 0.3338], ["Si", 0.0, 0.0, 0.2967], ["Si", 0.3, 0.1, 0.2967], ["Si", 0.2, 0.4, 0.2967], ["Si", 0.5, 0.5, 0.2967], ["Si", 0.4, 0.8, 0.2967], ["Si", 0.7, 0.9, 0.2967], ["Si", 0.6, 0.2, 0.2967], ["Si", 0.9, 0.3, 0.2967], ["Si", 0.8, 0.6, 0.2967], ["Si", 0.1, 0.7, 0.2967], ["C", 0.25, 0.25, 0.2596], ["C", 0.35, 0.95, 0.2596], ["C", 0.45, 0.65, 0.2596], ["C", 0.55, 0.35, 0.2596], ["C", 0.65, 0.05, 0.2596], ["C", 0.75, 0.75, 0.2596], ["C", 0.85, 0.45, 0.2596], ["C", 0.95, 0.15, 0.2596], ["C", 0.05, 0.85, 0.2596], ["C", 0.15, 0.55, 0.2596], ["Si", 0.1, 0.2, 0.2225], ["Si", 0.2, 0.9, 0.2225], ["Si", 0.3, 0.6, 0.2225], ["Si", 0.4, 0.3, 0.2225], ["Si", 0.5, 1.0, 0.2225], ["Si", 0.6, 0.7, 0.2225], ["Si", 0.7, 0.4, 0.2225], ["Si", 0.8, 0.1, 0.2225], ["Si", 0.9, 0.8, 0.2225], ["Si", 1.0, 0.5, 0.2225], ["C", 0.15, 0.05, 0.1855], ["C", 0.45, 0.15, 0.1855], ["C", 0.35, 0.45, 0.1855], ["C", 0.65, 0.55, 0.1855], ["C", 0.55, 0.85, 0.1855], ["C", 0.85, 0.95, 0.1855], ["C", 0.75, 0.25, 0.1855], ["C", 0.05, 0.35, 0.1855], ["C", 0.95, 0.65, 0.1855], ["C", 0.25, 0.75, 0.1855], ["Si", 0.0, 0.0, 0.1484], ["Si", 0.3, 0.1, 0.1484], ["Si", 0.2, 0.4, 0.1484], ["Si", 0.5, 0.5, 0.1484], ["Si", 0.4, 0.8, 0.1484], ["Si", 0.7, 0.9, 0.1484], ["Si", 0.6, 0.2, 0.1484], ["Si", 0.9, 0.3, 0.1484], ["Si", 0.8, 0.6, 0.1484], ["Si", 0.1, 0.7, 0.1484], ["C", 0.25, 0.25, 0.1113], ["C", 0.35, 0.95, 0.1113], ["C", 0.45, 0.65, 0.1113], ["C", 0.55, 0.35, 0.1113], ["C", 0.65, 0.05, 0.1113], ["C", 0.75, 0.75, 0.1113], ["C", 0.85, 0.45, 0.1113], ["C", 0.95, 0.15, 0.1113], ["C", 0.05, 0.85, 0.1113], ["C", 0.15, 0.55, 0.1113], ["Si", 0.1041, 0.2009, 0.0739], ["Si", 0.201, 0.9, 0.0754], ["Si", 0.2976, 0.5987, 0.0736], ["Si", 0.3925, 0.3003, 0.072], ["Si", 0.4984, 0.0017, 0.0737], ["Si", 0.6044, 0.7027, 0.0728], ["Si", 0.7, 0.4038, 0.0747], ["Si", 0.7974, 0.1014, 0.0755], ["Si", 0.8951, 0.8018, 0.0737], ["Si", 0.0002, 0.5013, 0.0749], ["C", 0.153, 0.048, 0.0378], ["C", 0.4406, 0.1503, 0.0348], ["C", 0.3402, 0.4498, 0.0321], ["C", 0.6548, 0.5526, 0.0339], ["C", 0.5542, 0.8532, 0.0357], ["C", 0.8428, 0.9558, 0.0366], ["C", 0.7463, 0.2523, 0.0394], ["C", 0.0517, 0.3522, 0.0365], ["C", 0.948, 0.6504, 0.0375], ["C", 0.2504, 0.7514, 0.0384], ["Si", 0.9998, 0.0027, 0.0044], ["Si", 0.3004, 0.0696, 0.9956], ["Si", 0.174, 0.4265, 0.9917], ["Si", 0.4985, 0.5024, 0.0], ["Si", 0.4051, 0.7888, 0.0023], ["Si", 0.6871, 0.9351, 0.9962], ["Si", 0.5913, 0.2178, 0.0029], ["Si", 0.9001, 0.2891, 0.0052], ["Si", 0.8167, 0.5782, 0.9965], ["Si", 0.0947, 0.7196, 0.003], ["Hf", 0.8425, 0.6006, 0.6433], ["La", 0.1843, 0.5891, 0.5812], ["O", 0.1204, 0.9272, 0.6841], ["O", 0.2234, 0.9068, 0.5793], ["O", 0.6935, 0.55, 0.4693], ["O", 0.7859, 0.1842, 0.6276], ["O", 0.1197, 0.3725, 0.6107], ["O", 0.1311, 0.3639, 0.941], ["O", 0.4847, 0.0416, 0.6609], ["O", 0.7367, 0.8232, 0.833], ["Hf", 0.2723, 0.0085, 0.636], ["Hf", 0.5787, 0.1565, 0.6059], ["O", 0.4517, 0.6475, 0.9737], ["N", 0.8739, 0.5752, 0.8082], ["O", 0.1448, 0.8914, 0.7987], ["Hf", 0.9397, 0.2877, 0.5928], ["O", 0.9835, 0.7144, 0.7395], ["Hf", 0.3868, 0.3059, 0.536], ["O", 0.8205, 0.9413, 0.4704], ["O", 0.572, 0.2974, 0.6629], ["O", 0.2095, 0.1615, 0.8532], ["O", 0.0203, 0.3519, 0.4683], ["O", 0.8447, 0.6518, 0.9477], ["Hf", 0.0914, 0.0325, 0.5459], ["N", 0.279, 0.6789, 0.7501], ["Hf", 0.9531, 0.794, 0.8033], ["O", 0.8462, 0.2958, 0.7648], ["O", 0.4905, 0.4614, 0.498], ["O", 0.2545, 0.1375, 0.5048], ["O", 0.5968, 0.2935, 0.5554], ["O", 0.8558, 0.4211, 0.9741], ["Hf", 0.5466, 0.8282, 0.6842], ["O", 0.243, 0.1772, 0.6802], ["Hf", 0.4316, 0.1925, 0.7111], ["O", 0.1377, 0.5857, 0.9722], ["Hf", 0.9003, 0.8522, 0.9184], ["O", 0.6641, 0.6992, 0.5395], ["O", 0.6278, 0.1811, 0.832], ["O", 0.5337, 0.6321, 0.705], ["O", 0.9955, 0.7426, 0.8708], ["O", 0.4147, 0.4695, 0.582], ["Hf", 0.0857, 0.1783, 0.9049], ["O", 0.7494, 0.2532, 0.4687], ["O", 0.7936, 0.4538, 0.6946], ["O", 0.5978, 0.9984, 0.5655], ["O", 0.3514, 0.8261, 0.6627], ["Hf", 0.1817, 0.3866, 0.679], ["O", 0.9609, 0.6545, 0.4697], ["Hf", 0.6446, 0.5077, 0.5581], ["O", 0.9535, 0.1504, 0.9759], ["O", 0.0044, 0.7407, 0.6332], ["O", 0.0924, 0.3585, 0.7419], ["O", 0.6407, 0.0859, 0.9742], ["Hf", 0.348, 0.8365, 0.7901], ["Hf", 0.4205, 0.5233, 0.7677], ["Hf", 0.9429, 0.9504, 0.6459], ["O", 0.0669, 0.0983, 0.6156], ["O", 0.6319, 0.5795, 0.6226], ["O", 0.9046, 0.0966, 0.6978], ["N", 0.2697, 0.5695, 0.6516], ["O", 0.6232, 0.1425, 0.7398], ["Hf", 0.3919, 0.1784, 0.8271], ["O", 0.4658, 0.6819, 0.8183], ["O", 0.4738, 0.1726, 0.4731], ["O", 0.8683, 0.9825, 0.7844], ["O", 0.0765, 0.9617, 0.4835], ["Hf", 0.6574, 0.9938, 0.7971], ["O", 0.3604, 0.924, 0.9737], ["Hf", 0.9366, 0.4953, 0.7462], ["Hf", 0.7272, 0.8549, 0.5739], ["N", 0.8524, 0.4842, 0.5851], ["O", 0.9381, 0.2969, 0.865], ["Hf", 0.468, 0.4978, 0.6566], ["N", 0.0405, 0.8613, 0.972], ["O", 0.7113, 0.4804, 0.8758], ["O", 0.9158, 0.9294, 0.5718], ["O", 0.3695, 0.1743, 0.5908], ["Hf", 0.7592, 0.243, 0.7005], ["Hf", 0.7631, 0.3353, 0.8273], ["O", 0.5473, 0.358, 0.9737], ["O", 0.3318, 0.1086, 0.7662], ["Hf", 0.6692, 0.6248, 0.831], ["O", 0.2381, 0.4252, 0.5022], ["O", 0.7155, 0.865, 0.9481], ["N", 0.3775, 0.3926, 0.7128], ["O", 0.5425, 0.851, 0.4694], ["O", 0.9592, 0.0262, 0.8933], ["O", 0.97, 0.1983, 0.5367], ["O", 0.026, 0.5354, 0.6817], ["La", 0.0664, 0.1104, 0.7592], ["La", 0.9697, 0.516, 0.8964], ["O", 0.3743, 0.3726, 0.8113], ["O", 0.2414, 0.1371, 0.9503], ["O", 0.4675, 0.9745, 0.8302], ["O", 0.6233, 0.472, 0.7873], ["O", 0.2514, 0.7443, 0.4707], ["Hf", 0.1624, 0.7164, 0.6933], ["N", 0.7374, 0.8336, 0.6452], ["O", 0.5358, 0.8852, 0.7497]]}, "structure_after_r2scan": {"lattice_angstrom": [[8.708, 4.354, 0.0], [-4.354, 8.708, 0.0], [0.0, 0.0, 29.348]], "sites_fractional": [["Si", 0.9711, 0.9793, 0.4448], ["Si", 0.3218, 0.113, 0.4529], ["Si", 0.178, 0.3945, 0.4525], ["Si", 0.5406, 0.5026, 0.4488], ["Si", 0.3989, 0.7973, 0.4447], ["Si", 0.6865, 0.8947, 0.4418], ["Si", 0.6142, 0.2056, 0.4412], ["Si", 0.8936, 0.297, 0.441], ["Si", 0.8234, 0.6057, 0.4397], ["Si", 0.1058, 0.7028, 0.4427], ["C", 0.2517, 0.2516, 0.4138], ["C", 0.3469, 0.9553, 0.4123], ["C", 0.456, 0.6441, 0.4113], ["C", 0.5569, 0.3549, 0.4076], ["C", 0.6474, 0.0497, 0.4067], ["C", 0.7517, 0.7506, 0.4059], ["C", 0.8555, 0.4498, 0.4046], ["C", 0.9481, 0.1415, 0.4091], ["C", 0.046, 0.8465, 0.4058], ["C", 0.1545, 0.5459, 0.4104], ["Si", 0.1019, 0.1973, 0.3731], ["Si", 0.1982, 0.9032, 0.372], ["Si", 0.3035, 0.596, 0.3728], ["Si", 0.4004, 0.303, 0.3728], ["Si", 0.4963, 0.0013, 0.3712], ["Si", 0.6007, 0.6979, 0.3708], ["Si", 0.7033, 0.4026, 0.3693], ["Si", 0.7994, 0.0979, 0.3701], ["Si", 0.8998, 0.7995, 0.3689], ["Si", 0.0059, 0.4992, 0.3703], ["C", 0.15, 0.05, 0.3338], ["C", 0.45, 0.15, 0.3338], ["C", 0.35, 0.45, 0.3338], ["C", 0.65, 0.55, 0.3338], ["C", 0.55, 0.85, 0.3338], ["C", 0.85, 0.95, 0.3338], ["C", 0.75, 0.25, 0.3338], ["C", 0.05, 0.35, 0.3338], ["C", 0.95, 0.65, 0.3338], ["C", 0.25, 0.75, 0.3338], ["Si", 0.0, 0.0, 0.2967], ["Si", 0.3, 0.1, 0.2967], ["Si", 0.2, 0.4, 0.2967], ["Si", 0.5, 0.5, 0.2967], ["Si", 0.4, 0.8, 0.2967], ["Si", 0.7, 0.9, 0.2967], ["Si", 0.6, 0.2, 0.2967], ["Si", 0.9, 0.3, 0.2967], ["Si", 0.8, 0.6, 0.2967], ["Si", 0.1, 0.7, 0.2967], ["C", 0.25, 0.25, 0.2596], ["C", 0.35, 0.95, 0.2596], ["C", 0.45, 0.65, 0.2596], ["C", 0.55, 0.35, 0.2596], ["C", 0.65, 0.05, 0.2596], ["C", 0.75, 0.75, 0.2596], ["C", 0.85, 0.45, 0.2596], ["C", 0.95, 0.15, 0.2596], ["C", 0.05, 0.85, 0.2596], ["C", 0.15, 0.55, 0.2596], ["Si", 0.1, 0.2, 0.2225], ["Si", 0.2, 0.9, 0.2225], ["Si", 0.3, 0.6, 0.2225], ["Si", 0.4, 0.3, 0.2225], ["Si", 0.5, 1.0, 0.2225], ["Si", 0.6, 0.7, 0.2225], ["Si", 0.7, 0.4, 0.2225], ["Si", 0.8, 0.1, 0.2225], ["Si", 0.9, 0.8, 0.2225], ["Si", 1.0, 0.5, 0.2225], ["C", 0.15, 0.05, 0.1855], ["C", 0.45, 0.15, 0.1855], ["C", 0.35, 0.45, 0.1855], ["C", 0.65, 0.55, 0.1855], ["C", 0.55, 0.85, 0.1855], ["C", 0.85, 0.95, 0.1855], ["C", 0.75, 0.25, 0.1855], ["C", 0.05, 0.35, 0.1855], ["C", 0.95, 0.65, 0.1855], ["C", 0.25, 0.75, 0.1855], ["Si", 0.0, 0.0, 0.1484], ["Si", 0.3, 0.1, 0.1484], ["Si", 0.2, 0.4, 0.1484], ["Si", 0.5, 0.5, 0.1484], ["Si", 0.4, 0.8, 0.1484], ["Si", 0.7, 0.9, 0.1484], ["Si", 0.6, 0.2, 0.1484], ["Si", 0.9, 0.3, 0.1484], ["Si", 0.8, 0.6, 0.1484], ["Si", 0.1, 0.7, 0.1484], ["C", 0.25, 0.25, 0.1113], ["C", 0.35, 0.95, 0.1113], ["C", 0.45, 0.65, 0.1113], ["C", 0.55, 0.35, 0.1113], ["C", 0.65, 0.05, 0.1113], ["C", 0.75, 0.75, 0.1113], ["C", 0.85, 0.45, 0.1113], ["C", 0.95, 0.15, 0.1113], ["C", 0.05, 0.85, 0.1113], ["C", 0.15, 0.55, 0.1113], ["Si", 0.1042, 0.2, 0.0737], ["Si", 0.201, 0.8999, 0.0751], ["Si", 0.2971, 0.5989, 0.0735], ["Si", 0.3932, 0.2998, 0.0722], ["Si", 0.4989, 0.0009, 0.0736], ["Si", 0.6048, 0.7021, 0.0727], ["Si", 0.7009, 0.4033, 0.0743], ["Si", 0.7977, 0.1008, 0.0753], ["Si", 0.8952, 0.8014, 0.0734], ["Si", 0.0, 0.5013, 0.0745], ["C", 0.1531, 0.0476, 0.0375], ["C", 0.4417, 0.1498, 0.0355], ["C", 0.3408, 0.4492, 0.0328], ["C", 0.6556, 0.5522, 0.0338], ["C", 0.5544, 0.8521, 0.0361], ["C", 0.8432, 0.9556, 0.0368], ["C", 0.7472, 0.2514, 0.0393], ["C", 0.0521, 0.3513, 0.037], ["C", 0.9475, 0.65, 0.0373], ["C", 0.25, 0.751, 0.0383], ["Si", 0.9999, 0.0002, 0.0035], ["Si", 0.3031, 0.0689, 0.9964], ["Si", 0.1768, 0.4244, 0.9931], ["Si", 0.4987, 0.5015, 0.0006], ["Si", 0.4053, 0.7879, 0.0026], ["Si", 0.6883, 0.9333, 0.9969], ["Si", 0.5919, 0.2159, 0.0031], ["Si", 0.9015, 0.2882, 0.005], ["Si", 0.8175, 0.5784, 0.9957], ["Si", 0.0937, 0.7199, 0.0023], ["Hf", 0.8659, 0.5868, 0.6456], ["La", 0.2059, 0.5871, 0.5845], ["O", 0.143, 0.9148, 0.6869], ["O", 0.2433, 0.8906, 0.5813], ["O", 0.6935, 0.5527, 0.4687], ["O", 0.8082, 0.1674, 0.6293], ["O", 0.1426, 0.3593, 0.6144], ["O", 0.1401, 0.3592, 0.9425], ["O", 0.5083, 0.0295, 0.6632], ["O", 0.7672, 0.8156, 0.8447], ["Hf", 0.2957, 0.9963, 0.6377], ["Hf", 0.5996, 0.1471, 0.6075], ["O", 0.4517, 0.6461, 0.9744], ["N", 0.8991, 0.565, 0.8121], ["O", 0.1725, 0.8765, 0.8012], ["Hf", 0.9632, 0.2756, 0.5959], ["O", 0.0149, 0.6984, 0.7433], ["Hf", 0.4012, 0.2965, 0.5372], ["O", 0.8221, 0.9406, 0.4707], ["O", 0.596, 0.2831, 0.6654], ["O", 0.2252, 0.1508, 0.8534], ["O", 0.0239, 0.3505, 0.4693], ["O", 0.8476, 0.6496, 0.9466], ["Hf", 0.1111, 0.0207, 0.5478], ["N", 0.31, 0.6663, 0.7526], ["Hf", 0.9834, 0.7789, 0.807], ["O", 0.8684, 0.2851, 0.7673], ["O", 0.4998, 0.4533, 0.4994], ["O", 0.2663, 0.1249, 0.5059], ["O", 0.6132, 0.2812, 0.5561], ["O", 0.858, 0.4208, 0.9743], ["Hf", 0.5712, 0.8165, 0.6872], ["O", 0.2662, 0.1631, 0.6839], ["Hf", 0.456, 0.1775, 0.7142], ["O", 0.139, 0.5828, 0.9731], ["Hf", 0.8962, 0.847, 0.9145], ["O", 0.6879, 0.6863, 0.5418], ["O", 0.655, 0.1678, 0.834], ["O", 0.5606, 0.6193, 0.7063], ["O", 0.025, 0.7372, 0.8748], ["O", 0.4364, 0.458, 0.5842], ["Hf", 0.0976, 0.1719, 0.9048], ["O", 0.753, 0.2529, 0.4688], ["O", 0.8195, 0.4389, 0.6963], ["O", 0.6165, 0.9828, 0.5701], ["O", 0.3748, 0.8148, 0.6654], ["Hf", 0.2057, 0.3741, 0.682], ["O", 0.9613, 0.6544, 0.4695], ["Hf", 0.6639, 0.4953, 0.5599], ["O", 0.9552, 0.1498, 0.9758], ["O", 0.0298, 0.7264, 0.6357], ["O", 0.1179, 0.345, 0.7452], ["O", 0.6397, 0.0834, 0.9746], ["Hf", 0.3763, 0.8229, 0.7933], ["Hf", 0.4498, 0.5089, 0.7697], ["Hf", 0.966, 0.9375, 0.6484], ["O", 0.0914, 0.0843, 0.6178], ["O", 0.6552, 0.5653, 0.6241], ["O", 0.9282, 0.0839, 0.7002], ["N", 0.2945, 0.5579, 0.6547], ["O", 0.6479, 0.1279, 0.7428], ["Hf", 0.4133, 0.1608, 0.8308], ["O", 0.4906, 0.669, 0.8217], ["O", 0.4791, 0.1709, 0.4732], ["O", 0.8911, 0.9587, 0.7857], ["O", 0.0763, 0.9595, 0.4853], ["Hf", 0.6849, 0.9818, 0.8013], ["O", 0.3618, 0.923, 0.9743], ["Hf", 0.9613, 0.4816, 0.749], ["Hf", 0.7491, 0.8418, 0.5765], ["N", 0.8739, 0.4709, 0.5875], ["O", 0.9579, 0.2926, 0.8666], ["Hf", 0.4927, 0.4849, 0.6586], ["N", 0.0379, 0.8594, 0.9716], ["O", 0.7276, 0.4692, 0.8782], ["O", 0.9374, 0.916, 0.5744], ["O", 0.3887, 0.1613, 0.5923], ["Hf", 0.7821, 0.2292, 0.7031], ["Hf", 0.7836, 0.3268, 0.8295], ["O", 0.5465, 0.3567, 0.9745], ["O", 0.3592, 0.0883, 0.7693], ["Hf", 0.6936, 0.6162, 0.8349], ["O", 0.2488, 0.4141, 0.5026], ["O", 0.7189, 0.8619, 0.9494], ["N", 0.4033, 0.3791, 0.715], ["O", 0.5447, 0.8486, 0.4698], ["O", 0.9677, 0.0223, 0.894], ["O", 0.9931, 0.1894, 0.5397], ["O", 0.0516, 0.5231, 0.6851], ["La", 0.0938, 0.0939, 0.7604], ["La", 0.9884, 0.5127, 0.8988], ["O", 0.407, 0.353, 0.8125], ["O", 0.2519, 0.1369, 0.9503], ["O", 0.495, 0.9603, 0.8341], ["O", 0.6519, 0.4667, 0.789], ["O", 0.253, 0.7445, 0.4708], ["Hf", 0.1887, 0.705, 0.6969], ["N", 0.7625, 0.8165, 0.6478], ["O", 0.5694, 0.8687, 0.7535]]}, "definitions": "The barrier for holes is the channel's valence edge less the insulator's, and that for electrons is the insulator's conduction edge less the channel's. By our own rule, the glass's valence edge passes over one filled level for every 20 anions, which in oxides usually puts it 0.2 to 0.7 eV under the highest, and with nitrogen can put it further. Its conduction edge passes over up to as many empty levels that are spread over fewer than ten atoms.", "run_times": ["r²SCAN and HSE06 on the channel's crystal in our DFT code (8 atoms): 9 s on 16 vCPUs (AMD EPYC).", "melt, quench and vibrations of the glass with PET-MAD, 6 runs (100 atoms): 1,601 to 2,308 s each on 4 vCPUs (AMD EPYC).", "r²SCAN relaxation of the glass in our DFT code, 6 runs (100 atoms): 247 to 992 s each on 16 vCPUs (Intel Xeon).", "levels of the glass in our DFT code, once with HSE06 and twice with dielectric-dependent PBE0, 6 runs (100 atoms): 444 to 2,434 s each on 16 vCPUs (AMD EPYC, Intel Xeon).", "melt and quench of the insulator on the channel with PET-MAD, 10 runs (229 atoms): 585 to 1,123 s each on 16 vCPUs (AMD EPYC, Intel Xeon).", "r²SCAN relaxation of the stack in our DFT code, 10 runs (229 atoms): 126 to 320 s each on 16 vCPUs (AMD EPYC, Intel Xeon)."]}